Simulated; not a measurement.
{"material": "amorphous SiO₂/largely crystalline HfO₂ with an oxide layer of Mg, at 3.6×10¹⁴ cations/cm²", "family": "thinner and thicker dipole layers between amorphous silica and largely crystalline hafnia", "design": {"dopant": "Mg", "codopant": null, "share": 50, "cations": 4}, "added_cations_1e14_per_cm2": {"Mg": 3.63}, "method": "Learned potentials made this structure. NEP89 quenched the two films, and PET-MAD relaxed them, and then, with every mass set to 25 u, melted the middle of the stack at 5000 K, held it at 3200 K for 4.5 ps, cooled it to 1400 K in 9 ps and then to 100 K, and relaxed it. r²SCAN at 500 eV (PAW, Γ point, dipole correction) then relaxed it for up to 12 steps, towards 0.12 eV/Å. Atoms tagged 0 stayed where the potentials put them, and those tagged 2 moved as one body. The undoped stacks' and crystalline oxides' values were calculated beforehand in the DFT code, with the same PAW files. A threshold shift is the vacuum step of a blank, which is the same stack with a layer of HfO₂, less this stack's. The blank's layer has as many cations as this one. What HSE06 adds to the blank is taken from a blank with eight. No cell was tested for whether bonds still join the silica to the hafnia.", "check_against_measurements": "At this dose the method failed its check. With La, Al and Y, mean shifts from the blank were 0.165 V off, where predicting no shift gives 0.166, though the three came out in the measured order. From the stack with no layer, which wasn't the check's zero, they were 0.05 V off. The measured values were interpolated or scaled from other doses, and the other elements and quantities are unchecked at this one. Measured with Mg alone, in other stacks: −0.2 V (Ritzenthaler et al., ICICDT 2015) and −0.5 V (Sato et al., VLSI Symposium 2008), both at unknown doses.", "limits": "There is no silicon channel, gate metal or fixed charge, and the layer was put at the interface by hand. The potentials have no explicit long-range electrostatics. PET-MAD's energies favour large dipoles more than r²SCAN's do, so it probably exaggerates differences between layers. The slab's free faces can set its gap. The melt's height is fixed by an assumed volume for each oxide, which the added thickness mostly repeats.", "note": "This is one small glass. Its step scatters from glass to glass by 0.6 to 1.2 V, depending on the layer, so only the mean of many is a prediction. A state's shares are as the DFT code divides it among the atoms, and another division would give other shares.", "zero_of_the_shifts": "The blank only adds HfO₂ to HfO₂, which should shift nothing, yet its vacuum step lies 0.21 ± 0.05 V from that of the stack with no layer, for an unknown cause. So the zero of these shifts is unsure by about that much, and those from the blank were mostly more negative than the measured ones.", "threshold_shift_of_all_cells_V": {"mean": -0.235, "standard_error": 0.078, "cells": 127, "mean_from_the_stack_with_no_layer": -0.021}, "r2SCAN": {"vacuum_step_hafnia_less_silica_eV": -2.151, "slab_gap_eV": 3.558, "highest_filled_state_shares": {"O": 0.94, "Si": 0.04, "Hf": 0.0, "Mg": 0.02}, "lowest_empty_state_shares": {"O": 0.4, "Si": 0.0, "Hf": 0.6, "Mg": 0.0}, "threshold_shift_V": 0.929, "largest_force_left_eV_per_angstrom": 0.26, "dopants": {"Mg": {"effective_coordination_number": 3.79, "oxygen_bond_angstrom": 1.987, "share_of_its_oxygens_on_Si": 0.85, "share_of_its_oxygens_on_Hf": 0.62}}, "Si_O_Si_bridges": 40, "oxygens_on_one_Si": 16, "O_O_bonds": 0}, "structure_from_the_learned_potentials": {"cell_angstrom": [10.5, 10.5, 27.0], "elements": "O O Si O Si O Si O O O O Si O Si O O Si O O O O O O Si O O O O Si O O O Si Si Si O O Si O O Si O Si O O Si Si O O Si O Si Si O Si Si O O O O O O O O O O O Si O O Si Si Hf O O Hf O Hf Hf O O O O O O Hf O Hf O O O O O Hf Hf O Hf Hf O O Hf Hf O O Hf Hf Hf O O Hf O Hf O O O O O O Hf Hf O O O Hf O Hf O O O O O O O O O O O O Hf O O O Hf Hf Mg O O Mg Mg Mg O O", "tags": "11100011000100101010111111001111011110100100110001010000101110011011010122222211221222221121222212211121121121211122221212121121112111112112112111111111", "positions_angstrom": [[6.794, 2.85, 10.364], [2.964, 5.601, 10.023], [2.195, 6.786, 10.803], [10.055, 2.446, 8.876], [4.059, 4.326, 5.926], [10.076, 6.903, 7.718], [4.588, 9.335, 13.542], [9.387, 1.992, 12.546], [9.13, 8.247, 5.839], [6.52, 6.773, 7.681], [8.006, 0.011, 5.771], [4.355, 8.852, 10.606], [5.602, 4.932, 5.86], [1.937, 6.441, 5.618], [1.243, 7.467, 9.669], [5.473, 0.71, 6.508], [4.552, 4.052, 16.136], [7.048, 4.171, 7.913], [7.069, 7.08, 12.14], [9.766, 10.467, 7.624], [9.028, 0.539, 10.17], [5.516, 8.189, 9.732], [3.45, 9.732, 9.578], [3.32, 0.825, 9.383], [4.712, 3.845, 9.427], [9.066, 5.595, 11.074], [3.003, 5.303, 5.08], [2.064, 6.485, 7.243], [9.595, 9.089, 13.8], [6.203, 3.868, 16.111], [1.911, 3.587, 8.959], [3.884, 5.458, 16.0], [3.913, 1.186, 6.352], [7.755, 6.412, 10.818], [6.322, 4.09, 9.42], [4.823, 9.667, 11.952], [5.758, 8.484, 14.23], [9.46, 9.825, 6.134], [6.583, 5.474, 10.174], [7.665, 1.368, 7.966], [1.809, 9.397, 5.875], [8.017, 7.625, 9.708], [6.841, 5.403, 6.857], [6.835, 9.361, 7.884], [9.301, 9.931, 12.469], [0.94, 2.623, 9.766], [6.793, 7.977, 8.74], [0.389, 10.054, 5.35], [3.007, 0.001, 5.643], [5.845, 1.831, 11.236], [3.948, 2.685, 5.634], [3.279, 4.432, 8.972], [1.074, 7.456, 8.078], [0.328, 6.162, 5.313], [9.141, 1.09, 8.64], [9.542, 6.713, 6.191], [0.234, 4.18, 13.65], [3.537, 4.511, 7.407], [4.677, 1.314, 10.19], [7.055, 0.861, 11.879], [1.41, 6.535, 12.192], [3.166, 1.264, 7.798], [1.465, 8.93, 7.438], [0.65, 3.278, 11.219], [3.388, 7.758, 11.256], [2.218, 7.992, 5.113], [0.477, 9.374, 14.603], [8.684, 0.748, 11.737], [8.254, 5.712, 6.078], [1.89, 1.299, 10.029], [6.946, 0.243, 7.014], [0.339, 2.761, 12.738], [9.839, 8.731, 21.483], [2.835, 2.234, 19.914], [8.084, 4.638, 21.909], [8.087, 0.824, 20.394], [9.833, 2.236, 19.911], [4.586, 0.824, 20.397], [7.383, 7.248, 14.039], [4.641, 0.935, 18.152], [2.835, 7.482, 19.898], [1.087, 9.876, 21.915], [6.487, 9.4, 17.287], [8.09, 9.88, 21.915], [9.837, 4.955, 20.095], [6.337, 8.733, 21.487], [6.335, 10.209, 20.105], [1.088, 6.07, 20.377], [4.373, 3.41, 17.673], [8.069, 6.493, 18.203], [4.583, 9.88, 21.92], [0.966, 1.052, 18.24], [9.842, 7.482, 19.895], [2.837, 3.487, 21.496], [6.336, 3.491, 21.491], [8.084, 2.194, 21.866], [2.754, 2.079, 17.773], [9.835, 3.488, 21.493], [9.838, 10.209, 20.099], [4.206, 8.401, 16.956], [4.718, 10.242, 16.426], [10.086, 7.325, 17.805], [4.588, 2.192, 21.871], [4.582, 6.272, 18.308], [8.085, 10.34, 16.505], [1.087, 0.823, 20.393], [6.373, 2.463, 17.809], [1.702, 6.399, 15.43], [1.086, 7.434, 21.853], [9.75, 2.432, 17.685], [1.087, 4.632, 21.911], [0.633, 4.701, 15.581], [1.372, 3.358, 17.0], [4.676, 0.324, 14.376], [6.337, 4.956, 20.089], [8.089, 7.44, 21.848], [6.332, 2.235, 19.91], [2.838, 4.952, 20.097], [2.856, 6.841, 17.179], [8.087, 6.073, 20.375], [2.739, 0.516, 16.429], [4.588, 4.636, 21.911], [1.183, 6.093, 18.238], [2.836, 8.731, 21.485], [9.78, 1.012, 16.214], [7.957, 5.096, 16.342], [1.082, 2.189, 21.868], [9.515, 7.49, 13.539], [8.079, 1.109, 18.218], [1.501, 1.901, 13.386], [6.339, 7.485, 19.896], [5.088, 2.347, 12.581], [9.469, 3.637, 16.089], [6.47, 1.212, 16.107], [7.975, 3.627, 18.007], [6.73, 6.764, 16.063], [4.59, 7.439, 21.848], [9.518, 9.174, 17.288], [6.09, 7.476, 17.768], [2.836, 10.207, 20.102], [8.268, 9.278, 14.767], [1.408, 8.422, 17.27], [4.587, 6.071, 20.376], [0.861, 10.134, 16.469], [10.128, 5.797, 12.552], [7.917, 5.352, 14.372], [9.77, 6.124, 16.243], [5.83, 2.064, 14.396], [1.76, 7.613, 13.859], [3.361, 1.836, 13.568], [4.056, 2.895, 15.12], [3.158, 8.827, 13.975]]}, "structure_after_r2SCAN": {"cell_angstrom": [10.5, 10.5, 27.0], "elements": "O O Si O Si O Si O O O O Si O Si O O Si O O O O O O Si O O O O Si O O O Si Si Si O O Si O O Si O Si O O Si Si O O Si O Si Si O Si Si O O O O O O O O O O O Si O O Si Si Hf O O Hf O Hf Hf O O O O O O Hf O Hf O O O O O Hf Hf O Hf Hf O O Hf Hf O O Hf Hf Hf O O Hf O Hf O O O O O O Hf Hf O O O Hf O Hf O O O O O O O O O O O O Hf O O O Hf Hf Mg O O Mg Mg Mg O O", "tags": "11100011000100101010111111001111011110100100110001010000101110011011010122222211221222221121222212211121121121211122221212121121112111112112112111111111", "positions_angstrom": [[6.783, 2.798, 10.351], [3.056, 5.59, 9.967], [2.182, 6.691, 10.747], [10.055, 2.446, 8.876], [4.059, 4.326, 5.926], [10.076, 6.903, 7.718], [4.714, 9.139, 13.334], [9.403, 1.898, 12.59], [9.13, 8.247, 5.839], [6.52, 6.773, 7.681], [8.006, 0.011, 5.771], [4.306, 8.744, 10.476], [5.602, 4.932, 5.86], [1.937, 6.441, 5.618], [1.219, 7.414, 9.666], [5.473, 0.71, 6.508], [4.422, 3.526, 16.108], [7.048, 4.171, 7.913], [6.895, 6.955, 12.053], [9.766, 10.467, 7.624], [8.952, 0.558, 10.164], [5.421, 8.062, 9.594], [3.412, 9.684, 9.511], [3.311, 0.784, 9.362], [4.693, 3.707, 9.39], [8.955, 5.437, 11.0], [3.003, 5.303, 5.08], [2.064, 6.485, 7.243], [9.648, 8.792, 13.506], [6.021, 3.446, 15.681], [1.896, 3.588, 8.982], [3.303, 4.665, 15.947], [3.913, 1.186, 6.352], [7.68, 6.308, 10.76], [6.296, 4.021, 9.384], [4.973, 9.466, 11.777], [5.853, 8.432, 14.25], [9.46, 9.825, 6.134], [6.473, 5.424, 10.117], [7.665, 1.368, 7.966], [1.809, 9.397, 5.875], [7.972, 7.601, 9.749], [6.841, 5.403, 6.857], [6.835, 9.361, 7.884], [9.322, 9.831, 12.333], [0.939, 2.587, 9.756], [6.793, 7.977, 8.74], [0.389, 10.054, 5.35], [3.007, 0.001, 5.643], [5.811, 1.817, 11.224], [3.948, 2.685, 5.634], [3.29, 4.377, 8.956], [1.074, 7.456, 8.078], [0.328, 6.162, 5.313], [9.141, 1.09, 8.64], [9.542, 6.713, 6.191], [0.459, 3.986, 13.631], [3.537, 4.511, 7.407], [4.68, 1.216, 10.189], [7.041, 0.901, 11.993], [1.423, 6.306, 12.104], [3.166, 1.264, 7.798], [1.465, 8.93, 7.438], [0.632, 3.184, 11.229], [3.299, 7.747, 11.224], [2.218, 7.992, 5.113], [0.556, 8.955, 14.307], [8.674, 0.704, 11.744], [8.254, 5.712, 6.078], [1.882, 1.258, 10.003], [6.946, 0.243, 7.014], [0.405, 2.58, 12.733], [9.872, 8.09, 21.11], [2.868, 1.593, 19.541], [8.117, 3.997, 21.537], [8.121, 0.182, 20.022], [9.867, 1.595, 19.538], [4.619, 0.182, 20.025], [7.454, 6.96, 13.872], [4.708, 0.347, 17.769], [2.869, 6.84, 19.525], [1.12, 9.234, 21.542], [6.552, 8.87, 16.979], [8.123, 9.239, 21.543], [9.871, 4.313, 19.722], [6.371, 8.091, 21.114], [6.369, 9.567, 19.732], [1.122, 5.428, 20.005], [4.509, 2.914, 17.646], [8.093, 5.914, 17.833], [4.617, 9.238, 21.547], [1.042, 0.464, 17.897], [9.875, 6.841, 19.522], [2.871, 2.846, 21.123], [6.37, 2.849, 21.118], [8.118, 1.553, 21.494], [2.858, 1.483, 17.349], [9.869, 2.847, 21.12], [9.872, 9.567, 19.726], [4.266, 7.862, 16.72], [4.779, 9.642, 15.998], [10.077, 6.848, 17.463], [4.622, 1.551, 21.498], [4.652, 5.675, 17.919], [8.101, 9.902, 16.234], [1.12, 0.182, 20.02], [6.397, 1.917, 17.49], [1.739, 6.306, 15.309], [1.12, 6.792, 21.48], [9.881, 1.97, 17.33], [1.121, 3.991, 21.538], [0.918, 4.429, 15.584], [1.353, 2.808, 16.926], [4.699, 0.136, 14.071], [6.37, 4.314, 19.717], [8.123, 6.798, 21.476], [6.366, 1.593, 19.538], [2.872, 4.311, 19.724], [2.852, 6.452, 17.083], [8.121, 5.431, 20.003], [2.775, -0.169, 16.121], [4.622, 3.995, 21.539], [1.116, 5.46, 17.829], [2.87, 8.089, 21.113], [9.837, 0.546, 15.914], [8.041, 4.604, 15.932], [1.116, 1.548, 21.495], [9.468, 7.226, 13.168], [8.104, 0.571, 17.929], [1.513, 1.602, 13.276], [6.372, 6.844, 19.524], [5.002, 2.328, 12.542], [9.679, 3.302, 15.835], [6.569, 0.762, 15.771], [7.982, 3.08, 17.53], [6.704, 6.252, 15.716], [4.624, 6.798, 21.476], [9.519, 8.669, 16.957], [6.131, 6.964, 17.433], [2.87, 9.566, 19.729], [8.348, 8.907, 14.5], [1.394, 7.988, 17.294], [4.621, 5.43, 20.003], [0.879, 9.606, 16.253], [10.144, 5.471, 12.425], [8.02, 5.011, 13.997], [9.781, 5.761, 15.847], [5.986, 1.744, 14.145], [1.879, 7.399, 13.704], [3.357, 1.542, 13.515], [3.758, 2.211, 15.386], [3.362, 8.54, 13.902]]}, "run_times": ["melt and quench of 2 cells with the learned potential PET-MAD, 64 runs (152 atoms): 2,771 to 5,399 s each on 4 vCPUs (AMD EPYC, Intel Xeon).", "r²SCAN relaxation, 128 runs (152 atoms): 72 to 537 s each on 16 vCPUs (AMD EPYC, Intel Xeon).", "HSE06 single point, 4 runs (152 atoms): 340 to 747 s each on 16 vCPUs (AMD EPYC, Intel Xeon)."]}